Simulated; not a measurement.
{"formula": "Pr3NbO4Cl6", "space_group": "P6_3/m", "property": "dielectric response", "method": {"name": "r²SCAN perturbation theory, at 0 K", "program": "our DFT code", "known_error": "In our tests against measurements, in r²SCAN, electronic permittivities under 5, in transition metals' compounds, were typically 10% off (4 crystals); in oxides with 4f in the core, three electronic ones were within 7%."}, "notes": ["The indices and the reflectance, at normal incidence, hold well below the gap and above the vibrations, and the polarisability is by Clausius and Mossotti's relation. A single permittivity is a mean over directions, and the single index and the reflectance follow from the mean electronic permittivity. The principal indices are listed lowest first, and the birefringence is their spread.", "Tensors have x along a and y in the plane of a and b, and a Born tensor is that of the atom at its site's listed position, with a row for each direction of the field. An element's sites are numbered in the structure's order.", "The listed frequencies are harmonic, at Γ and transverse, with each degenerate set given once, and a negative one is imaginary. Stability away from Γ wasn't calculated.", "The remaining notes are on the crystal's structure and ground state.", "Pr is calculated as trivalent, with its 4f electrons held in the core, so their moment and levels are left out. Its PAW file is pslibrary's, regenerated with an added f projector that was set by agreement with VASP.", "Pr's filled 4f level can really lie above the anions' bands, and narrow the gap greatly.", "The gap in r²SCAN is usually too narrow, unless a real 4f level lies inside it."], "structure": {"cell": {"a": 12.829, "c": 3.978}, "sites": [["Pr", "6h", 0.3966, 0.115, 0.25], ["Nb", "2c", "1/3", "2/3", 0.25], ["O", "2d", "2/3", "1/3", 0.25], ["O", "6h", 0.2012, 0.6925, 0.25], ["Cl", "6h", 0.1018, 0.2479, 0.25], ["Cl", "6h", 0.4445, 0.3734, 0.25]], "relaxed_in": "r²SCAN", "starting_structure": "a calculated one from the Materials Project"}, "values": {"static_permittivity": null, "electronic_permittivity": 3.98, "ionic_permittivity": null, "refractive_index": 2.0, "principal_refractive_indices": [1.959, 1.959, 2.067], "birefringence": 0.109, "reflectance_below_the_gap": 0.11, "electronic_polarisability_Å3_per_formula_unit": 33.7, "static_permittivity_tensor": null, "electronic_permittivity_tensor": [[3.84, 0, 0], [0, 3.84, 0], [0, 0, 4.27]], "born_charges_e": [{"site": "Pr", "mean": 4.11, "tensor": [[3.5, 0.06, 0], [0.05, 4.23, 0], [0, 0, 4.62]]}, {"site": "Nb", "mean": 6.3, "tensor": [[5.07, 0.12, 0], [-0.12, 5.07, 0], [0, 0, 8.76]]}, {"site": "O1", "mean": -3.11, "tensor": [[-1.43, -0.04, 0], [0.04, -1.43, 0], [0, 0, -6.47]]}, {"site": "O2", "mean": -2.54, "tensor": [[-3.72, 0.39, 0], [0.5, -1.09, 0], [0, 0, -2.81]]}, {"site": "Cl1", "mean": -1.33, "tensor": [[-1.77, -0.26, 0], [-0.4, -0.83, 0], [0, 0, -1.39]]}, {"site": "Cl2", "mean": -1.31, "tensor": [[-1.5, 0.12, 0], [0.21, -1.25, 0], [0, 0, -1.18]]}], "infrared_active_frequencies_cm-1": [-108, 82, 109, 133, 138, 154, 170, 209, 224, 260, 266, 353, 537, 707], "permittivity_that_each_adds": null, "other_optical_frequencies_cm-1": [-107, 45, 60, 63, 76, 82, 86, 102, 104, 109, 129, 130, 133, 136, 144, 147, 152, 169, 177, 178, 179, 185, 188, 194, 208, 209, 228, 228, 239, 250, 254, 263, 267, 359, 413, 413, 537, 705, 794, 798], "highest_polar_longitudinal_frequency_cm-1": 759}, "ground_state": {"method": "r²SCAN", "program": "our DFT code", "energy_above_hull_meV_per_atom": 9, "magnetic_order_without_4f_moments": "none"}, "notes_on_the_results": {"notes": ["The static permittivity is too unsure to count as a result. A vibration at Γ is imaginary, at 108i cm⁻¹, so in r²SCAN the crystal would distort, unless zero-point motion or heat holds it. The ions' response holds only at a minimum. Moving the atoms along the vibration at 108i cm⁻¹ would lower the space group to P6_3. From the electrons and the real vibrations alone, the static permittivity would be 12.3 in the plane of a and b and 15.9 along c, with a mean of 13.5. That leaves out a polar vibration that came out imaginary or at zero, so a real crystal's value may be far higher for a field along that vibration's dipole.", "The lowest optical vibration's kinetic energy is 86% Nb, and the highest one's 99% O.", "The structure's symmetry forbids piezoelectricity."]}, "run_times": {"this_property": ["Our DFT code, r²SCAN DFPT Γ-point phonons, permittivity and Born charges with their ground state (28 atoms, 24 k-points, 128-point k-mesh for the field's response in a reduced basis): 26 min on 16 vCPUs (Intel Xeon)."]}}